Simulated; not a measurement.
{"formula": "Mg3FeAl12Si4O24(BO3)4", "space_group": "Pm", "property": "magnetic ground state among collinear orders", "method": {"name": "r²SCAN+U (U = 2.5 eV on Fe)", "program": "dft", "known_error": "On oxides and halides with a U in our tests, it told rightly whether a magnet has a net moment or is an antiferromagnet in 158 of 184, missed measured ordered moments by 0.3 μB on average, and gave an order to 10 of 11 that really have none. Its competing phases and elements may have used any of our builds. Put on one zero, their energies agreed within 0.13 meV per atom in nine of ten, but about one magnetic run in fifty ended in another state."}, "notes": ["The moments are spins alone, and a site's is that within a sphere whose radius is about 0.4 of its atom's shortest bond.", "A label such as O16 counts that element's sites, in the structure's order.", "In our tests on oxides, the gap in r²SCAN with a U missed measured ones by 0.5 eV on average, and was about as often too wide as too narrow."], "caution": "Some of these results are doubtful; see the notes after them.", "structure": {"cell": {"a": 10.348, "b": 5.759, "c": 11.003, "beta": 90.19}, "sites": [["Mg", "1a", 0.0004, 0, -0.0007], ["Mg", "1a", 0.3147, 0, 0.5004], ["Mg", "1b", 0.4995, 0.5, 0.9381], ["Fe", "1b", 0.8077, 0.5, 0.4364], ["Al", "1a", 0.1339, 0, 0.7716], ["Al", "1a", 0.1821, 0, 0.2712], ["Al", "1b", 0.6344, 0.5, 0.1651], ["Al", "1b", 0.6811, 0.5, 0.6694], ["Al", "2c", 0.4085, 0.2498, 0.2195], ["Al", "2c", 0.4069, 0.2499, 0.7199], ["Al", "2c", 0.909, 0.2499, 0.2171], ["Al", "2c", 0.9075, 0.2497, 0.7191], ["Si", "1a", 0.3415, 0, 0.9564], ["Si", "1a", 0.975, 0, 0.4552], ["Si", "1b", 0.4709, 0.5, 0.4833], ["Si", "1b", 0.8414, 0.5, 0.9817], ["B", "1a", 0.6576, 0, 0.2197], ["B", "1a", 0.6582, 0, 0.7205], ["B", "1b", 0.1562, 0.5, 0.7187], ["B", "1b", 0.1598, 0.5, 0.2177], ["O", "1a", 0.0276, 0, 0.195], ["O", "1a", 0.1335, 0, 0.4308], ["O", "1a", 0.183, 0, 0.9312], ["O", "1a", 0.2887, 0, 0.6975], ["O", "1a", 0.3618, 0, 0.3197], ["O", "1a", 0.3826, 0, 0.0995], ["O", "1a", 0.5282, 0, 0.7164], ["O", "1a", 0.7874, 0, 0.215], ["O", "1a", 0.9327, 0, 0.5979], ["O", "1a", 0.9548, 0, 0.8186], ["O", "1b", 0.03, 0.5, 0.2198], ["O", "1b", 0.2861, 0.5, 0.723], ["O", "1b", 0.4334, 0.5, 0.3396], ["O", "1b", 0.4551, 0.5, 0.1192], ["O", "1b", 0.5256, 0.5, 0.7425], ["O", "1b", 0.629, 0.5, 0.5105], ["O", "1b", 0.6827, 0.5, 0.0057], ["O", "1b", 0.7908, 0.5, 0.2361], ["O", "1b", 0.8602, 0.5, 0.6215], ["O", "1b", 0.8821, 0.5, 0.839], ["O", "2c", 0.0882, 0.295, 0.7177], ["O", "2c", 0.228, 0.2951, 0.2177], ["O", "2c", 0.4, 0.2276, 0.8905], ["O", "2c", 0.413, 0.2724, 0.5491], ["O", "2c", 0.5893, 0.2051, 0.2207], ["O", "2c", 0.7265, 0.2045, 0.7214], ["O", "2c", 0.9004, 0.2715, 0.0467], ["O", "2c", 0.9184, 0.228, 0.3873]], "relaxed_in": "r²SCAN+U (U = 2.5 eV on Fe)", "starting_structure": "a calculated one from the Materials Project"}, "values": {"magnetic_order": "antiferromagnetic", "kind_of_order_is_decided_in_this_method": true, "net_moment_μB_per_formula_unit": 0.0, "site_moments_μB": {"Fe": [3.39, -3.39], "O16": [0.03, -0.03], "O19": [0.03, -0.03], "O28": [0.03, -0.03]}, "list_of_orders": [{"order": "the ground state's order (spins opposed in all of the Fe–Fe pairs at 5.76 Å, none at 10.35 Å and none at 11.00 Å)", "energy_meV_per_magnetic_atom": -1.1}, {"order": "spins opposed in all of the Fe–Fe pairs at 5.76 Å, all at 10.35 Å and all at 11.00 Å", "energy_meV_per_magnetic_atom": -1.1}, {"order": "spins opposed in all of the Fe–Fe pairs at 5.76 Å, none at 10.35 Å and all at 11.00 Å", "energy_meV_per_magnetic_atom": -1.1}, {"order": "spins opposed in all of the Fe–Fe pairs at 5.76 Å, all at 10.35 Å and none at 11.00 Å", "energy_meV_per_magnetic_atom": -1.1}, {"order": "parallel spins", "energy_meV_per_magnetic_atom": 0}]}, "ground_state": {"method": "r²SCAN+U", "program": "dft", "energy_above_hull_meV_per_atom": 0}, "notes_on_the_results": {"notes": ["By their coarse meshes of k-points, the list's energies can be several meV off.", "Spins are opposed in all of the Fe–Fe pairs at 5.76 Å. The spins form alternating (010) layers, 5.8 Å apart.", "This is the lowest state found from nine collinear starts. The list's distances and energies, per Fe, are from rougher runs with fewer k-points, on the structure relaxed from parallel spins. With the full k-points, and relaxed only where that promised a gain, this state lies 1.1 meV per Fe below parallel spins. Relaxing this order promised next to no gain, so its structure is the one to which the parallel start relaxed. The list leaves out further states, from 0.0 up.", "The electrons with a U may settle in several states, and this is the lowest that a search found in this cell."]}}